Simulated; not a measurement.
{"formula": "KCN4HO5", "space_group": "Cc", "property": "relaxed structure and formation energy", "method": {"name": "r²SCAN", "program": "dft", "known_error": "On oxides and halides in our tests, it missed measured formation enthalpies by 0.07 eV per atom and volumes by 1% on average. Its competing phases and elements may have used any of our builds. Put on one zero, their energies agreed within 0.13 meV per atom in nine of ten, but about one magnetic run in fifty ended in another state."}, "notes": ["A learned potential took the relaxation's first steps, and DFT finished it. No distortion of lower symmetry was looked for, except any that an order of spins or orbitals brings, so the crystal may be unstable against one.", "The hull is built from a list of measured and predicted phases of these elements, in the same method. Most of those were relaxed by a learned potential and then loosely by DFT, which in a few left the potential's cell as it was.", "An organic compound can lie far above the hull and still keep, since its bonds change only over high barriers.", "A label such as N1 counts that element's sites, in the structure's order.", "The formation energy is relative to bcc K, graphite, N₂ molecules, H₂ molecules and O₂ molecules.", "Our list of phases has no other structure of this formula, so none was compared.", "The gap in r²SCAN is typically 20 to 30% too narrow, by our tests."], "structure": {"cell": {"a": 13.705, "b": 6.079, "c": 9.64, "beta": 133.41}, "sites": [["K", "4a", 0, 0.0496, 0], ["C", "4a", 0.2174, 0.2149, 0.9325], ["N", "4a", 0.1828, 0.4701, 0.2699], ["N", "4a", 0.2685, 0.3968, 0.919], ["N", "4a", 0.3263, 0.1106, 0.6434], ["N", "4a", 0.3312, 0.0913, 0.0862], ["H", "4a", 0.4238, 0.124, 0.136], ["O", "4a", 0.0635, 0.4861, 0.6292], ["O", "4a", 0.1021, 0.1576, 0.843], ["O", "4a", 0.2231, 0.1712, 0.599], ["O", "4a", 0.2334, 0.2933, 0.278], ["O", "4a", 0.4315, 0.2152, 0.7423]], "relaxed_in": "r²SCAN", "before_relaxation": {"source": "a calculated one from the Materials Cloud three-dimensional crystals database, as copied in the data set Massive Atomic Diversity", "space_group": "Cc", "cell": {"a": 13.639, "b": 6.061, "c": 9.766, "beta": 133.94}, "sites": [["K", "4a", 0, 0.0469, 0], ["C", "4a", 0.2164, 0.2168, 0.9321], ["N", "4a", 0.1812, 0.4696, 0.2682], ["N", "4a", 0.2678, 0.3969, 0.9161], ["N", "4a", 0.3269, 0.106, 0.6456], ["N", "4a", 0.3313, 0.0931, 0.0851], ["H", "4a", 0.4275, 0.1294, 0.1397], ["O", "4a", 0.0591, 0.4879, 0.6281], ["O", "4a", 0.0983, 0.1617, 0.8424], ["O", "4a", 0.2215, 0.1664, 0.5989], ["O", "4a", 0.2331, 0.293, 0.2757], ["O", "4a", 0.4346, 0.21, 0.7487]]}}, "values": {"formation_energy_eV_per_atom": -0.489, "energy_above_hull_meV_per_atom": 408, "cohesive_energy_eV_per_atom": 4.17, "band_gap_eV": 3.34, "gap_is_direct": false, "least_direct_gap_eV": 3.37, "density_g_per_cm3": 2.14, "volume_Å3_per_atom": 12.15, "magnetic_order": "none", "dimensions_of_bonding": 3, "is_polar": true, "nearest_neighbours_Å": {"N–H": 1.02, "C–O": 1.22, "N–O": 1.22, "N–N": 1.33, "K–O": 2.75}, "neighbours": {"K": "9 O (7 at 2.75 to 2.96 and 2 at 3.38 Å) and 1 N at 2.85 Å [2 more N at 3.25 to 3.26 Å]", "C": "1 O at 1.22 Å and 2 N at 1.36 and 1.42 Å", "N1 and N3": "2 O at 1.22 to 1.25 Å and 1 N at 1.33 to 1.37 Å", "N2": "1 N at 1.33 Å, 1 C at 1.36 Å (N–N–C 118°) and 1 K at 2.85 Å", "N4": "1 H at 1.02 Å, 1 N at 1.37 Å and 1 C at 1.42 Å (N–N–C 125°)", "H": "1 N at 1.02 Å, facing 1 O at 2.07 Å (N–H···O 143°)", "O1 and O5": "1 N at 1.23 to 1.24 Å and 2 K (1 at 2.82 to 2.96 and 1 at 3.38 Å)", "O2": "1 C at 1.22 Å and 2 K at 2.75 and 2.85 Å", "O3": "1 N at 1.22 Å and 1 K at 2.84 Å", "O4": "1 N at 1.25 Å and 2 K at 2.80 and 2.84 Å"}, "shortest_distances_of_other_pairs_Å": {"K–C": 3.43}, "lowest_mixture_of_other_formulas": [{"formula": "KNO3", "space_group": "Pnma", "share_of_atoms": 0.333, "formation_energy_eV_per_atom": -1.059, "structure_is_from": "the Materials Project"}, {"formula": "N2", "space_group": "Pa-3", "share_of_atoms": 0.267, "formation_energy_eV_per_atom": -0.016, "structure_is_from": "the Materials Project"}, {"formula": "CO2", "space_group": "Pa-3", "share_of_atoms": 0.2, "formation_energy_eV_per_atom": -1.365, "structure_is_from": "the Materials Project"}, {"formula": "H2O", "space_group": "Cmc2_1", "share_of_atoms": 0.1, "formation_energy_eV_per_atom": -1.045, "structure_is_from": "the Materials Project"}, {"formula": "KHCO3", "space_group": "P-1", "share_of_atoms": 0.1, "formation_energy_eV_per_atom": -1.629, "structure_is_from": "the Materials Project"}], "energy_above_that_mixture_meV_per_atom": 408}, "notes_on_the_results": {"notes": ["No moments survive from a start with parallel spins.", "The band gap is indirect, from the zone-boundary point k = (1, 0, 0) to a point near k = (0.02, 0, −0.3). The least direct gap lies at a point near k = (0.15, 0, −0.38). Here k is in the reciprocal axes of the conventional cell."]}, "run_times": {"relaxation_and_ground_state": ["The learned potential PET-MAD, first guess at the structure, which DFT may not use (24 atoms): 19 s on 4 vCPUs (AMD EPYC).", "r²SCAN single point, 2 runs (24 atoms): 17 s (36 k-points, spin-polarised) and 50 s (144 k-points) on 4 vCPUs (Intel Xeon).", "r²SCAN relaxation (24 atoms, 36 k-points, 8 steps): 35 s on 4 vCPUs (AMD EPYC).", "r²SCAN single point with band energies, 3 runs (24 atoms, 36 k-points): from 13 s (bands at 10 k-points) to 49 s (bands at 84 k-points) on 4 vCPUs, summing to 92 s.", "Together these used 14 vCPU-minutes."]}}